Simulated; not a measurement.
{"formula": "LiGaO2", "space_group": "Pna2_1", "property": "the electronic and static permittivities, Born charges and optical vibrations at Γ", "method": {"name": "the dielectric response, starting from the crystal as relaxed in BLYP", "program": "our DFT code", "run_in": "BLYP", "as_run": ["Our DFT code calculated the response to a field and the vibrations at Γ by perturbation theory in BLYP, for the relaxed crystal."], "by_quantity": ["birefringence: BLYP, of the electrons alone, at long wavelengths; in size", "refractive index: BLYP, of the electrons alone, at long wavelengths"], "in_general": "Perturbation theory gives the electronic permittivity and, except in most magnets, the Born charges. Where it can't take the ground state's functional, another stands in. Harmonic vibrations give the ions' part. Against measurements, r²SCAN's electronic permittivity was typically 5% off (HSE06's 2%), at worst 31% high or 66% low, and the top frequency 3%. Across 120 crystals, r²SCAN's static permittivity was typically 4% off below 20, and 21% above. Our DFT code gives the electrons' response and force constants. A repeat uses VASP. Our own scripts take slopes where runs give only forces or Berry phases, impose symmetry and sum rules, find the modes, and apply Gonze and Lee's formulas."}, "notes": ["Our DFT code calculated the response to a field and the vibrations at Γ by perturbation theory in BLYP, for the relaxed crystal."], "values": {"electronic_permittivity": 3.28, "static_permittivity": 7.4, "refractive_index": 1.812, "birefringence": 0.04, "lowest_optical_vibration_at_Γ_in_cm⁻¹": 125, "highest_vibration_at_Γ_without_the_longitudinal_shift_in_cm⁻¹": 656, "highest_vibration_at_Γ_with_the_longitudinal_shift_in_cm⁻¹": 717}, "structure": {"cell": {"a": 5.5, "b": 6.472, "c": 5.134}, "sites": [["Li", "4a", 0.0827, 0.1248, 0], ["Ga", "4a", 0.0817, 0.626, -0.0039], ["O", "4a", 0.0695, 0.6132, 0.6283], ["O", "4a", 0.0923, 0.1374, 0.6059]], "relaxed_in": "BLYP", "starting_structure": "a measured one from the Crystallography Open Database"}, "notes_on_the_results": {"notes": ["Electronic permittivity ε∞, with the ions held: 3.34 along a, 3.19 along b and 3.32 along c, with a mean of 3.28. Well below the gap and above the vibrations, the mean gives a refractive index of 1.812, and the birefringence is 0.040.", "Born charges in e, as means over directions: Li +1.04, Ga +2.68, O1 −1.85 (principal values −2.46, −1.66 and −1.43), O2 −1.86 (principal values −2.45, −1.68 and −1.46). For a shift and a field along c they are +1.04, +2.74, −2.25 and −1.54.", "Static permittivity, with the ions free and the cell held: 7.49 along a, 6.83 along b and 8.02 along c, with a mean of 7.45. Of the 4.16 that the ions add to the mean, 0.60 comes from the vibration at 477 cm⁻¹ (kinetic energy 77% O and 21% Ga), 0.51 from that at 375 cm⁻¹ (73% Li and 26% O) and 0.47 from that at 363 cm⁻¹ (87% Li). The lowest vibration that adds 0.1 or more is at 283 cm⁻¹ (75% O and 19% Ga), and adds 0.16. The polar vibrations' mean frequency, weighted by what each adds and taken over inverse squares, is 393 cm⁻¹. That leaves out those under 283 cm⁻¹, which together add only 0.09.", "Optical vibrations at Γ, without the longitudinal shift, run from 125 to 656 cm⁻¹, and number 45. The lowest one's kinetic energy is 82% Ga and 17% O, and the highest one's 99% O. With the field that a long polar wave brings, the highest frequency in any direction is 717 cm⁻¹, and that vibration's kinetic energy is 77% O and 14% Ga."]}, "run_times": {"this_calculation": ["Our DFT code, BLYP DFPT Γ-point phonons, permittivity and Born charges with their ground state (16 atoms, 54 k-points, 96-point k-mesh for the field's response in a reduced basis): 59 s on 16 vCPUs (AMD EPYC)."]}}